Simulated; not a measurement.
{"formula": "La2RhPd3Sn2", "space_group": "P3m1", "property": "electric field gradients and quadrupole couplings", "method": {"name": "r²SCAN", "program": "our DFT code", "known_error": "In our tests on 74 crystals, 83 quadrupole couplings of various elements lay typically 10% from the measured ones, and within 25% four times in five, though small ones can be far off."}, "notes": ["The gradients are for atoms at rest. Vzz is the tensor's principal value of largest size. A coupling is the size of eQVzz/h, for the isotope's tabulated quadrupole moment Q (Stone, IAEA, INDC(NDS)-0833, 2021). A site's number counts its element's sites in the structure's order.", "Spin–orbit coupling is left out, which can move the gradients at and beside Sn. In our tests it moved some heavy elements' by next to nothing, and Bi's in Bi₂Se₃ by over half."], "caution": "Some of these results are doubtful; see the notes after them.", "values": {"sites": {"La1": {"Vzz_1e21_V_per_m2": -7.53, "asymmetry": 0.0, "Vzz_axis": "along c (along its bonds to Pd and Rh)", "isotope": "139La", "quadrupole_coupling_size_MHz": 37.5, "highest_NQR_line_MHz": 8.04}, "La2": {"Vzz_1e21_V_per_m2": -7.88, "asymmetry": 0.0, "Vzz_axis": "along c (towards a neighbouring Pd)", "isotope": "139La", "quadrupole_coupling_size_MHz": 39.3, "highest_NQR_line_MHz": 8.41}, "Rh": {"Vzz_1e21_V_per_m2": 6.66, "asymmetry": 0.0}, "Pd1": {"Vzz_1e21_V_per_m2": 7.1, "asymmetry": 0.0, "isotope": "105Pd", "quadrupole_coupling_size_MHz": 113, "highest_NQR_line_MHz": 34.0}, "Pd2": {"Vzz_1e21_V_per_m2": 6.17, "asymmetry": 0.0, "isotope": "105Pd", "quadrupole_coupling_size_MHz": 98.5, "highest_NQR_line_MHz": 29.5}, "Pd3": {"Vzz_1e21_V_per_m2": 5.95, "asymmetry": 0.0, "isotope": "105Pd", "quadrupole_coupling_size_MHz": 95.0, "highest_NQR_line_MHz": 28.5}, "Sn1": {"Vzz_1e21_V_per_m2": 16.1, "asymmetry": 0.0}, "Sn2": {"Vzz_1e21_V_per_m2": 11.8, "asymmetry": 0.0}}}, "structure": {"cell": {"a": 4.618, "c": 9.493}, "sites": [["La", "1a", 0, 0, 0], ["La", "1b", "1/3", "2/3", 0.4908], ["Rh", "1a", 0, 0, 0.3119], ["Pd", "1a", 0, 0, 0.6758], ["Pd", "1b", "1/3", "2/3", 0.1701], ["Pd", "1b", "1/3", "2/3", 0.8219], ["Sn", "1c", "2/3", "1/3", 0.2566], ["Sn", "1c", "2/3", "1/3", 0.749]], "relaxed_in": "r²SCAN", "starting_structure": "a calculated one from the Open Quantum Materials Database"}, "ground_state": {"method": "r²SCAN", "program": "our DFT code", "energy_above_hull_meV_per_atom": 37, "magnetic_order": "none"}, "notes_on_the_results": {"notes": ["The gradient at Pd1, Pd2 and Pd3 is what is left of large parts that cancel. In our repeats of gradients over 0.3 × 10²¹ V/m² that passed our other checks, our DFT code's and VASP's sizes differed by over a quarter at 3 of 36 sites of Pd and 12 of 55 of Pt.", "At Rh, Pd1, Pd2, Pd3, Sn1 and Sn2, a coarser mesh of k-points may change the gradient by up to a quarter, or by 0.04 × 10²¹ V/m² where it is small."]}, "run_times": {"this_property": ["Our DFT code, r²SCAN single point with electric field gradients, 2 runs (8 atoms): 15 s (1,125 k-points) and 38 s (2,916 k-points) on 16 vCPUs (AMD EPYC)."]}}